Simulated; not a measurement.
{"formula": "CuGeO3", "space_group": "R-3", "property": "surface energy and band edges", "of": {"face": "(1 1 -2 0)", "termination": "O, with O at 0.09 Å and Ge at 0.76 Å beneath it as cut"}, "method": {"name": "r²SCAN on a slab, with HSE06 for the band edges that are marked so", "program": "dft", "known_error": "Magnets with a gap are untested, and on ten faces of other crystals ionisation energies were on average 0.8 eV too low in r²SCAN and 0.4 eV off in HSE06, and up to 1.7 and 1.1 too low."}, "notes": ["The cut parts groups that share a corner in the crystal, and leaves the bridging O on only one of them. Such a face may bond again in a way that wasn't found, and lie much lower.", "The slab was started in the crystal's magnetic order, and no other was tried at the face.", "The band edges are the crystal's own, and leave out the face's states in the gap.", "The moments are sizes, for each element's outermost atoms, however deep those lie. Each is within a sphere whose radius is about 0.4 of its atom's shortest bond, so a change in that bond at the face changes the value by that alone.", "The cut breaks 2.9 Cu–O (1.93 Å) and 2.9 Ge–O (1.76 Å) bonds per nm², for the two new faces together.", "The slab's atoms weren't shaken in DFT, so any distortion that orders the orbitals at the face may have been missed. In our tests with a U on six faces whose ions have a choice of orbitals, shaking lowered two surface energies, by 12 and 23%.", "The slab is bare and stoichiometric. A learned potential (PET-OMat) chose its cut and starting positions, from which r²SCAN relaxed it, with its middle held. A reconstruction may have been missed.", "The remaining notes are on the crystal's structure and ground state.", "r²SCAN can choose the wrong magnetic order, or give one to a crystal that really has none."], "caution": "Some of these results are doubtful; see the notes after them.", "structure": {"cell": {"a": 14.896, "c": 7.981}, "sites": [["Cu", "18f", 0.0098, 0.4101, 0.4479], ["Ge", "18f", 0.0412, 0.8207, 0.5356], ["O", "18f", 0.0104, 0.7073, 0.4226], ["O", "18f", 0.0469, 0.5474, 0.3734], ["O", "18f", 0.0732, 0.1826, 0.4002]], "relaxed_in": "r²SCAN", "starting_structure": "a calculated one from the Materials Cloud three-dimensional crystals database, as copied in the data set Massive Atomic Diversity", "slab": {"atoms": 180, "thickness_A": 22.3, "surface_cell": {"a": 10.11, "b": 13.68, "gamma": 82.8}}}, "values": {"surface_energy_J_per_m2": 0.67, "ionisation_energy_eV": 7.4, "electron_affinity_eV": 5.64, "ionisation_energy_hse06_eV": 8.71, "electron_affinity_hse06_eV": 4.39, "gap_at_face_eV": 1.41, "filled_surface_states_above_valence_top_eV": 0.35, "tensile_surface_stress_averaged_over_directions_N_per_m": 0.8, "outer_atoms_move_out_from_slab_middle_A": {"O": 0.06}, "moment_within_spheres_of_topmost_atoms_μB": {"Cu": 0.55}, "their_moment_within_spheres_in_the_crystal_μB": {"Cu": 0.65}}, "ground_state": {"method": "r²SCAN", "program": "dft", "energy_above_hull_meV_per_atom": 53, "magnetic_order": "antiferromagnetic"}, "notes_on_the_results": {"notes": ["Relaxing forms new Ge–O bonds of 1.84 Å in place of severed ones.", "It moves O atoms by up to 1.1 Å, so the values are of a face that has rearranged, and may no longer end as it was cut.", "The surface stress isn't converged with thickness: a thinner slab gives 1.0 N/m.", "The remaining notes are on the crystal's structure and ground state.", "Another structure of this formula, a measured one (COD 1539510) in space group Pmma, lies 17 meV per atom below the crystal.", "Without a U, the gap in r²SCAN of a compound with moments on an open d shell can be several times too narrow."]}, "run_times": {"this_property": ["The learned potential PET-OMat, first guess at the structure, which DFT may not use (60 atoms): 12 s on 4 vCPUs (AMD EPYC).", "The learned potential PET-OMat, screening and relaxations of candidate slabs, 6 runs: from 8 s (at most 96 atoms) to 23 min (at most 196 atoms, 9 faces) on 16 vCPUs (AMD EPYC), summing to 31 min.", "r²SCAN relaxation in a fixed cell, 10 runs (spin-polarised, cell with vacuum): from 5.5 min (120 atoms, 4 k-points, 7 steps) to 15 min (180 atoms, 9 k-points, 7 steps) on 16 vCPUs (AMD EPYC), summing to 95 min.", "r²SCAN relaxation in a fixed cell (180 atoms, 12 k-points, spin-polarised, cell with vacuum, 4 steps): 6.1 min on 32 vCPUs (AMD EPYC).", "r²SCAN single point, 17 runs (spin-polarised): from 36 s (60 atoms, 16 k-points) to 12 min (180 atoms, 4 k-points, cell with vacuum) on 16 vCPUs, summing to 64 min.", "r²SCAN single point (180 atoms, 24 k-points, spin-polarised, cell with vacuum): 18 min on 32 vCPUs (Intel Xeon).", "r²SCAN single point with band energies (180 atoms, 24 k-points, bands at 14 k-points, spin-polarised, cell with vacuum): 29 min on 32 vCPUs (Intel Xeon).", "r²SCAN single point with band energies, 5 runs (spin-polarised): from 17 s (60 atoms, 2×2×2 k-mesh, bands at 1 k-point) to 13 min (180 atoms, 9 k-points, bands at 14 k-points, cell with vacuum) on 16 vCPUs (AMD EPYC), summing to 44 min.", "HSE06 single point (60 atoms, 2×2×2 k-mesh, spin-polarised): 41 s on 32 vCPUs (AMD EPYC).", "HSE06 single point, 2 runs (120 atoms, 2 k-points, spin-polarised, cell with vacuum): 5.9 to 6.1 h each on 32 vCPUs (Intel Xeon).", "HSE06 single point, with its SCF unconverged, 3 runs (120 atoms, 4 k-points, spin-polarised, cell with vacuum): 1.7 to 4.4 h each on 32 vCPUs (Intel Xeon), summing to 8.4 h.", "HSE06 single point, out of memory (120 atoms, 4 k-points, spin-polarised, cell with vacuum): 78 s on 16 vCPUs (AMD EPYC).", "Together these used 743 vCPU-hours.", "These runs were for 5 cuts of its faces together."]}}